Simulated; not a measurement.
{"formula": "Y3Mg3Ag2Ga", "space_group": "P-62m", "property": "plasma frequency and Fermi velocity", "method": {"name": "r²SCAN", "program": "The DFT code and BoltzTraP2 26.3.1", "known_error": "In our tests on 28 metals, its plasma frequencies missed the measured ones by 13% in the median and were mostly too high, most of all in the magnets Fe and FeSn, at 1.7 and 2.6 times the measured."}, "notes": ["BoltzTraP2 interpolated the bands from 528 irreducible k-points. The sums over the Fermi surface are at 300 K, without spin–orbit coupling. The plasma frequency is Drude's, unscreened. All electrons are taken to have one mean free path λ, which isn't calculated. Correlations that make electrons heavier are left out."], "values": {"plasma_frequency_eV": 3.55, "rms_fermi_velocity_1e5_m_per_s": 4.09, "resistivity_times_mean_free_path_1e-16_ohm_m2": 17.2, "lowest_plasma_frequency_eV": 2.75, "highest_plasma_frequency_eV": 4.77, "resistivity_times_mean_free_path_along_best_axis_1e-16_ohm_m2": 10.1, "resistivity_times_mean_free_path_along_worst_axis_1e-16_ohm_m2": 26.5}, "structure": {"cell": {"a": 7.636, "c": 4.156}, "sites": [["Y", "3f", 0.4098, 0, 0], ["Mg", "3g", 0.7575, 0, 0.5], ["Ag", "2d", "1/3", "2/3", 0.5], ["Ga", "1a", 0, 0, 0]], "relaxed_in": "r²SCAN", "starting_structure": "a calculated one from the Open Quantum Materials Database"}, "ground_state": {"method": "r²SCAN", "program": "dft", "energy_above_hull_meV_per_atom": 53, "magnetic_order": "none"}, "notes_on_the_results": {"notes": ["The plasma frequency is 2.75 eV in the ab plane and 4.77 along c, with a root mean square of 3.55. On their own k-mesh, these sums have 0.67 states per eV and atom at the Fermi level.", "The resistivity times λ is 26.5 × 10⁻¹⁶ Ω m² in the ab plane and 10.1 along c, with a harmonic mean of 17.2."]}, "run_times": {"this_property": ["r²SCAN single point with band energies (9 atoms, 250 k-points, bands at 42 k-points): 20 s on 4 vCPUs (Intel Xeon).", "r²SCAN single point with band energies, 6 runs (9 atoms, 250 k-points): from 11 s (bands at 108 k-points) to 22 s (bands at 528 k-points) on 16 vCPUs (AMD EPYC), summing to 1.8 min.", "BoltzTraP2, band interpolation and Boltzmann transport, 4 runs (9 atoms): from 4 s (7 bands, 42 irreducible k-points) to 7 s (8 bands, 528 irreducible k-points) on 4 vCPUs (Intel Xeon), summing to 21 s.", "Together these used 32 vCPU-minutes."]}}